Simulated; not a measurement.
{"formula": "SrFeF5", "space_group": "C2/c", "property": "Bader charges", "method": {"name": "r²SCAN+U (U = 2.5 eV on Fe), with Bader's analysis of the density", "program": "our DFT code", "known_error": "In our tests on over 100 crystals, our DFT code's and VASP's mean charges of an element differed by 0.01 e in the median, and by about 0.3 e at most, in perchlorates, where our DFT code's match a calculation with all the electrons."}, "notes": ["A Bader charge is not an oxidation state: in a salt it's usually smaller, and in an alloy it also counts how the atoms share the space.", "Our own script averages the atoms' charges, and gives any maximum of the density on a bond between two like atoms of a non-metal or metalloid to those atoms.", "The remaining notes are on the crystal's structure and ground state.", "In our tests on five chlorides and bromides, the gap in r²SCAN with a U was up to 1.5 eV too narrow. We have tested no fluoride, whose gap may be several eV too narrow.", "r²SCAN+U can choose the wrong magnetic order, or give one to a crystal that really has none."], "values": {"mean_charges_e": {"Sr": 1.75, "Fe": 2.16, "F": -0.78}, "mean_basin_volumes_Å3": {"Sr": 17.0, "Fe": 7.3, "F": 16.9}}, "structure": {"cell": {"a": 9.372, "b": 6.726, "c": 7.866, "beta": 114.91}, "sites": [["Sr", "4e", 0, 0.4533, 0.25], ["Fe", "4a", 0, 0, 0], ["F", "4e", 0, 0.064, 0.25], ["F", "8f", 0.0113, 0.2866, 0.9729], ["F", "8f", 0.2209, 0.0184, 0.613]], "relaxed_in": "r²SCAN+U (U = 2.5 eV on Fe)", "starting_structure": "a calculated one from the Alexandria database"}, "ground_state": {"method": "r²SCAN+U", "program": "our DFT code", "energy_above_hull_meV_per_atom": 32, "magnetic_order": "antiferromagnetic"}, "notes_on_the_results": {"notes": ["The basins leave out 3% of the cell, where the density is under 0.001 electrons per bohr³.", "The remaining notes are on the crystal's structure and ground state.", "The crystal lies 32 meV per atom above another structure of this formula, a measured one (COD 1525539) in space group P2_1/c."]}, "run_times": {"this_property": ["Our DFT code, r²SCAN+U single point with Bader charges (14 atoms, 196 k-points, spin-polarised): 43 s on 16 vCPUs (AMD EPYC)."]}}